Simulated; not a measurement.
{"formula": "BiOBr", "space_group": "P4/nmm", "property": "relaxed structure and ground state", "method": {"name": "PBE", "program": "VASP 6.6.1", "in_general": "The crystal is relaxed with density functional theory in VASP, a plane-wave PAW code, using PBE, a GGA functional, with spin. DFT starts from a learned potential's guess (PET-MAD or PET-OMat) where that lies near the starting structure, and from the starting structure too where the guess goes far. A few collinear magnetic orders are tried wherever a moment survives, and the relaxation keeps the starting symmetry unless such an order lowers it. All this is at 0 K, for perfectly ordered crystals, without zero-point energy, spin–orbit coupling, a Hubbard U or long-range dispersion forces. VASP gives the energies, forces and stresses, and our own optimiser moves the atoms and the cell, with the stress corrected for the finite cutoff.", "caveats": ["Spin–orbit coupling, which is left out, may narrow this gap. In our tests on 266 insulators with bismuth, pooled over methods from PBE and r²SCAN to hybrids and G₀W₀, it took 0.45 eV off the gap in the median, and up to 1.7."]}, "structure": {"origin_choice": 2, "cell": {"a": 3.95, "c": 9.454}, "sites": [["Bi", "2c", 0.25, 0.25, 0.1341], ["O", "2a", 0.75, 0.25, 0], ["Br", "2c", 0.25, 0.25, 0.6953]], "relaxed_in": "PBE", "starting_structure": "a measured one from the Crystallography Open Database", "before_relaxation": {"space_group": "P4/nmm", "origin_choice": 2, "cell": {"a": 3.916, "c": 8.077}, "sites": [["Bi", "2c", 0.25, 0.25, 0.154], ["O", "2a", 0.75, 0.25, 0], ["Br", "2c", 0.25, 0.25, 0.653]]}}, "values": {"volume_Å3_per_atom": 24.58, "density_g_per_cm3": 6.87, "formation_energy_eV_per_atom": -1.12, "band_gap_eV": 2.36, "least_direct_gap_eV": 2.7, "magnetic_order": "none"}, "measured": ["Measured at an unlisted temperature: a = 3.916 Å and c = 8.077 Å (Wyckoff, Crystal Structures, volume 1, 1963; COD 9009161). The relaxed volume is 19.1% larger. In the measured cell, the relaxed fractional coordinates put every atom within 0.35 Å of its measured place."], "notes_on_the_results": {"notes": ["Relaxed BiOBr: space group P4/nmm, 6 atoms in the primitive cell, 24.58 Å³ per atom, 6.87 g/cm³", "Neighbours: Bi has 4 O at 2.35 Å and 4 Br at 3.23 Å [BiO₄Br₄ square antiprism]. O has 4 Bi at 2.35 Å. Br has 4 Bi at 3.23 Å. The shortest Bi–Bi distance is 3.77 Å.", "The strongest bonds, judged by their lengths, form layers, and the shortest contact between those is Br–Br at 4.63 Å.", "Formation energy: −1.120 eV per atom, from rhombohedral Bi (space group R-3m), O₂ molecules and solid Br₂ (space group Cmce).", "Magnetism: no moments survive from a start with parallel spins.", "Band gap (PBE): 2.36 eV, indirect, from a point near k = (0.38, 0, 0.5) to Z. The least direct gap is 2.70 eV, at Z. Spin–orbit coupling, which is left out, may narrow this gap. In our tests on 266 insulators with bismuth, pooled over methods from PBE and r²SCAN to hybrids and G₀W₀, it took 0.45 eV off the gap in the median, and up to 1.7. Here k is in the reciprocal axes of the conventional cell."]}, "run_times": {"this_calculation": ["VASP, PBE single point (6 atoms, 75 k-points, spin-polarised, light settings): 33 s on 16 vCPUs (AMD EPYC).", "The learned potential PET-OMat, finite-difference Hessian to precondition DFT's relaxation, 3 runs (6 atoms): 11 to 14 s each on 4 vCPUs (AMD EPYC), summing to 36 s.", "VASP, PBE relaxation, 3 runs (6 atoms): from 40 s (32 k-points, 3 steps) to 1.9 min (75 k-points, 8 steps) on 16 vCPUs, summing to 3.5 min.", "VASP, PBE single point with band energies (6 atoms, 64 k-points, bands at 100 k-points): 47 s on 16 vCPUs (AMD EPYC).", "Together these used 80 vCPU-minutes."]}}